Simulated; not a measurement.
{"formula": "Sr2EuCu2RuO8", "space_group": "P4/mmm", "property": "magnetic moments under pressure", "method": {"name": "r²SCAN, from cells of slightly less and more volume with the shape and atoms relaxed, at 0 K", "program": "dft", "known_error": "In our tests of r²SCAN on three strongly magnetic metals, the net moment's fall with pressure was within 12% of the measured one in two of them, but three times too small in YFe₂, and in 29 crystals whose d ln m/d ln V was 1 or more, another meta-GGA found no magnetic order in half, and typically differed by a factor of two in the rest."}, "notes": ["The remaining notes are on the crystal's structure and ground state.", "r²SCAN can make the volume of a compound of divalent Eu 5% too small. It also binds trivalent Eu too weakly, by about 0.6 eV for each Eu atom beyond its usual error, in our test against measurement. r²SCAN binds monovalent Cu in oxides too weakly against divalent Cu and the metal, by about 0.1 eV for each Cu atom in our test against measurement. So it makes Cu₂O unstable against CuO and Cu, though the real one is stable.", "r²SCAN can give a metal moments that are too large, or that the real one lacks, and can choose the wrong order."], "caution": "The crystal's structure or ground state is in some doubt; see the notes after the results.", "values": {"log_moment_slope_with_log_volume": 0.13, "hydrostatic_bulk_modulus_GPa": 141}, "structure": {"cell": {"a": 3.849, "c": 11.538}, "sites": [["Sr", "2g", 0, 0, 0.3073], ["Eu", "1a", 0, 0, 0], ["Cu", "2h", 0.5, 0.5, 0.1419], ["Ru", "1d", 0.5, 0.5, 0.5], ["O", "2e", 0, 0.5, 0.5], ["O", "2h", 0.5, 0.5, 0.3322], ["O", "4i", 0, 0.5, 0.1304]], "relaxed_in": "r²SCAN", "starting_structure": "a calculated one from the Open Quantum Materials Database"}, "ground_state": {"method": "r²SCAN", "program": "dft", "energy_above_hull_meV_per_atom": 5, "magnetic_order": "antiferromagnetic"}, "notes_on_the_results": {"notes": ["With 2% less and more volume (steps of 0.02 in ln V), and the shape and atoms relaxed, in the same magnetic order, the pressure changes by +2.94 and −2.69 GPa, which is a bulk modulus of 141 GPa. Each 1% of volume changes a by 0.22% and c by 0.56%.", "The integral of the spin density's size, which is 0.72 μB per atom, changes by −0.27% when squeezed and by +0.25% when stretched, so d ln m/d ln V is 0.13.", "The remaining notes are on the crystal's structure and ground state.", "Its Eu has a moment of about 6 μB, which marks it as trivalent, or nearly so. The real trivalent ion has no moment in its ground state, since its orbital moment, which is left out here, cancels its spin. r²SCAN also puts its one empty majority-spin 4f level at or just above the Fermi level, which closes any real gap or makes it far too narrow.", "r²SCAN puts europium's filled 4f states too high, which often closes a gap. In that functional the crystal's electrons nearly fill whole bands, so the real one may well be a semiconductor.", "The ground state leaves out spin–orbit coupling, which is strong on Ru, and can change or remove the moments, and with them the order and any gap."]}, "run_times": {"this_property": ["r²SCAN relaxation in a fixed cell, 5 runs (28 atoms, 243 k-points, spin-polarised): from 79 s (4 steps) to 1.7 min (5 steps) on 16 vCPUs (AMD EPYC), summing to 7.3 min."]}}